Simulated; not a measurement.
{"material": "amorphous Sb₄₀Te₆₀", "family": "infrared chalcogenide glasses", "design": {"base": "Te", "second": "Sb", "second_percent": 40, "third": null, "third_percent": 0, "fourth": null, "fourth_percent": 0}, "nominal_atomic_percent": {"Sb": 40.0, "Te": 60.0}, "method": "One cell of this glass, which learned potentials quenched from the melt and DFT then relaxed. One cell's values scatter about the glass's. The melts were cooled under a load, which was chosen to bring six trial glasses near their measured densities. So fast a quench leaves more disorder than a real glass has, and the composition may really crystallise or unmix. The cells were relaxed in r²SCAN+rVV10 at one k-point, without spin, first by VASP and then more tightly by our DFT code, which moved this cell's atoms by up to 0.87 Å. The density, the neighbours, the spectrum and HSE06's levels are our DFT code's, of the cells as it left them. The moduli, the formation energy and any dielectric constant are VASP's, of the cells as VASP had left them. A cell counts as relaxed if no force is over 0.15 eV/Å. A learned potential proposes how the ions follow a strain or a field, and directions in which it slides are pinned. That can leave one cell's modulus a fifth too high. The moduli are Voigt's averages, an upper bound. Neighbours are counted within 0.4 Å of the sum of their covalent radii but not across four-membered rings, and their means are over the atoms. The mean bond length averages each kind of bond's median. The formation energy is from the elements' crystals and molecules, whose runs had their own cutoff and k-meshes, with no correction. The electrons' responses are plain r²SCAN's. The spectrum is our DFT code's, of independent electrons on a 2×2×2 mesh, with the empty bands raised by HSE06's shift. Tauc's line is fitted where α is 100,000 to 400,000 per cm. The index is at 1550 nm, from that spectrum alone. The index leaves out the defects' absorption, below the Tauc gap or under 0.25 eV in r²SCAN. From that cut up to the foot of the range of Tauc's fit, or to 0.2 eV above the cut if that is higher, ε₂ is capped by a curve of Tauc's form, (1 − cut/E)², which is scaled to meet the spectrum there, so that ε₂ falls to zero with no step. That shape is a choice. The cut, and the share of ε₂ that the cap keeps, are the whole glass's. A nearly gapless cell's index can be a fifth from the others'. In plain r²SCAN this cell's gap is 0.55 eV at Γ, but 0.25 eV on the spectrum's mesh, so a gap at Γ overstates its band gap.", "check_against_measurements": {"summary": "Against measurements on chalcogenide films and glasses, this method's mean error, and its root-mean-square error in a change, were: density 3% low and 4% (32 cases, and 1 with no value); Young's modulus 14% low and 20% (32 cases); index 7% high and 11% (18 cases); dielectric constant κ 4% high and 24% (8 cases, and 2 with no value); Tauc gap 22% low and 29% (27 cases). Over amorphous materials of all sorts, they were 1% high and 2% for 50 bond lengths, and 1% high and 13% for 53 coordination numbers. Between like materials the Tauc gap did no better than predicting no change. There were too few cases to judge dielectric constant κ. No formation energy or thermal conductivity was compared. The check didn't have the cap on the spectrum, or our DFT code's relaxation, spectra and levels, so the errors with those are untested.", "properties": {"density": {"bar": "met", "least_change_taken_as_resolved": "10%"}, "Young's modulus": {"bar": "missed, with an error in a change of 20%, against a bar of 13% and 44% for predicting no change", "least_change_taken_as_resolved": "22%"}, "refractive index": {"bar": "missed, with an error in a change of 11%, against a bar of 3.5% and 22% for predicting no change", "least_change_taken_as_resolved": "13%"}, "mean bond length": {"bar": "missed, with an error in a change of 2.7% among films, against a bar of 2% and 22% for predicting no change", "least_change_taken_as_resolved": "4%"}, "mean coordination number": {"bar": "missed, with an error in a change of 13% (15% among films), against a bar of 10% and 69% for predicting no change", "least_change_taken_as_resolved": "17%"}}, "failed": {"Tauc gap, between like materials": "an error in a change of 29%, against a bar of 9% and 24% for predicting no change"}}, "atoms_in_the_cell": {"Sb": 40, "Te": 60}, "density_g_per_cm3": 5.801, "youngs_modulus_gpa": null, "mean_coordination": 2.6, "mean_bond_length_angstrom": 2.886, "formation_energy_ev_per_atom": 0.012, "refractive_index": null, "tauc_gap_ev": 0.724, "bulk_modulus_gpa": null, "shear_modulus_gpa": null, "hse06_gap_between_levels_at_gamma_ev": 0.782, "failures": ["It gave no response to a field. As VASP had left it, its gap in r²SCAN is under 0.25 eV on the spectrum's finer mesh, which is too narrow for a finite field, and its response is left out."], "structure_from_the_learned_potential": {"cubic_cell_side_angstrom": 15.051, "positions_angstrom": {"Sb": [[6.738, 9.151, 14.933], [9.503, 1.56, 8.262], [7.832, 7.9, 11.093], [3.009, 3.162, 0.742], [5.68, 7.987, 6.764], [14.92, 10.282, 9.636], [5.917, 0.751, 0.626], [10.392, 4.675, 11.527], [13.554, 11.323, 2.463], [1.843, 3.976, 11.892], [9.796, 1.385, 1.734], [11.581, 0.834, 13.245], [10.299, 9.031, 1.634], [11.725, 7.558, 8.117], [9.072, 13.94, 3.07], [5.797, 2.843, 6.187], [4.657, 13.731, 9.318], [3.785, 0.706, 12.933], [2.201, 13.089, 10.89], [4.518, 14.594, 4.702], [10.059, 10.816, 12.891], [13.996, 7.173, 11.878], [6.915, 13.076, 6.676], [2.702, 7.103, 9.685], [0.916, 5.569, 3.504], [14.206, 11.751, 6.612], [6.138, 11.696, 11.735], [10.605, 13.394, 6.712], [3.248, 11.153, 7.245], [8.479, 5.305, 8.148], [12.006, 4.834, 5.169], [14.157, 4.274, 14.514], [5.054, 5.839, 2.988], [2.542, 12.185, 2.153], [0.485, 2.063, 5.817], [13.077, 13.757, 10.134], [1.036, 10.244, 14.009], [7.64, 6.798, 3.997], [7.746, 4.383, 0.248], [13.904, 1.52, 3.483]], "Te": [[14.687, 8.663, 0.972], [9.466, 5.681, 2.156], [3.742, 9.437, 0.704], [4.583, 11.73, 4.671], [8.356, 0.926, 14.311], [8.734, 10.697, 10.275], [10.626, 13.62, 11.791], [6.671, 2.784, 8.822], [6.431, 13.464, 2.13], [7.758, 12.022, 14.061], [8.178, 0.39, 5.328], [11.119, 4.087, 14.259], [5.914, 6.586, 9.179], [2.162, 6.872, 12.502], [0.499, 13.733, 8.063], [0.393, 12.707, 0.228], [13.523, 7.694, 4.984], [14.637, 4.695, 6.366], [11.26, 7.851, 10.919], [10.863, 11.697, 0.876], [11.793, 9.717, 4.293], [6.608, 2.783, 2.478], [13.789, 10.602, 12.228], [8.273, 4.261, 5.498], [11.496, 4.66, 8.123], [2.585, 10.248, 10.281], [3.623, 0.526, 7.325], [8.642, 13.906, 8.914], [2.353, 3.121, 3.938], [14.922, 7.481, 9.034], [9.247, 8.091, 13.913], [0.989, 10.653, 3.911], [5.387, 8.913, 12.188], [2.149, 14.859, 3.171], [13.922, 4.326, 11.49], [11.86, 11.319, 8.255], [4.299, 5.328, 6.056], [12.365, 0.563, 8.094], [3.641, 8.337, 3.271], [13.009, 13.425, 4.568], [4.586, 3.471, 13.308], [3.715, 12.48, 13.346], [14.126, 0.667, 12.051], [8.792, 11.361, 5.577], [12.209, 0.113, 0.913], [2.827, 8.398, 6.596], [1.753, 5.693, 0.65], [12.777, 6.962, 14.763], [2.56, 4.301, 9.19], [11.464, 1.967, 4.81], [7.627, 5.037, 11.985], [5.691, 6.373, 0.152], [0.868, 1.698, 14.777], [7.714, 9.598, 2.636], [9.159, 7.983, 7.071], [13.605, 4.261, 2.557], [6.105, 0.096, 11.346], [5.822, 10.59, 8.29], [9.655, 1.945, 11.051], [2.146, 1.139, 10.684]]}}, "structure_relaxed_by_dft": {"cubic_cell_side_angstrom": 15.306, "positions_angstrom": {"Sb": [[6.826, 9.311, 0.008], [9.505, 1.651, 8.468], [7.734, 7.681, 11.444], [2.518, 3.036, 0.888], [5.942, 7.897, 7.108], [15.258, 10.387, 9.551], [6.037, 0.852, 0.004], [10.501, 4.793, 12.097], [13.828, 11.193, 2.342], [1.692, 4.107, 12.35], [9.696, 0.969, 1.67], [11.7, 0.424, 13.64], [10.51, 8.815, 1.74], [12.194, 7.927, 8.189], [8.595, 13.798, 2.852], [6.139, 2.843, 6.429], [4.725, 14.174, 9.37], [3.223, 0.27, 13.552], [2.025, 13.345, 10.178], [4.635, 14.931, 4.412], [10.374, 10.521, 13.165], [14.235, 7.821, 12.224], [7.299, 13.256, 6.771], [2.856, 7.063, 10.05], [0.895, 5.643, 3.7], [14.555, 11.89, 6.582], [6.701, 11.7, 11.789], [11.095, 13.933, 6.616], [3.564, 11.233, 6.922], [8.932, 5.589, 8.407], [12.21, 4.911, 5.355], [14.011, 4.766, 14.762], [5.226, 5.99, 3.206], [2.557, 12.368, 2.294], [0.347, 2.077, 5.982], [13.496, 14.226, 10.097], [1.461, 10.872, 14.082], [7.809, 6.941, 4.201], [7.828, 4.537, 0.392], [13.983, 1.612, 3.646]], "Te": [[15.005, 8.807, 1.236], [9.539, 5.6, 2.413], [3.928, 9.687, 0.79], [5.051, 12.099, 4.459], [8.7, 0.848, 14.277], [8.975, 10.562, 10.569], [11.289, 13.595, 11.827], [6.873, 2.653, 9.134], [5.985, 13.866, 1.615], [8.127, 12.052, 14.228], [8.1, 0.174, 5.039], [11.324, 3.792, 14.695], [5.922, 6.402, 9.5], [2.415, 6.922, 12.801], [1.026, 13.906, 7.462], [0.393, 12.966, 0.349], [13.652, 7.777, 5.346], [14.779, 4.651, 6.674], [11.676, 8.36, 11.106], [11.14, 11.462, 0.981], [12.018, 9.732, 4.298], [6.388, 2.668, 2.127], [14.539, 11.169, 12.242], [8.593, 4.353, 5.874], [11.776, 5.062, 8.425], [2.72, 10.554, 9.828], [3.881, 0.58, 7.232], [8.925, 14.204, 9.026], [2.245, 3.178, 4.157], [15.262, 7.592, 9.323], [9.336, 8.027, 14.2], [1.068, 10.708, 4.01], [5.49, 9.159, 12.45], [2.005, 14.958, 3.426], [13.944, 4.973, 11.883], [12.234, 11.981, 8.349], [4.57, 5.247, 6.268], [12.694, 0.76, 8.135], [3.938, 8.569, 3.431], [13.326, 13.641, 4.678], [4.113, 3.341, 13.788], [3.514, 12.632, 13.021], [13.984, 1.33, 11.852], [9.292, 11.639, 5.722], [12.192, 15.004, 1.039], [3.209, 8.392, 6.574], [1.968, 5.783, 1.025], [12.938, 7.857, 14.934], [2.543, 4.295, 9.664], [11.523, 2.098, 4.898], [7.644, 4.863, 12.325], [5.799, 6.505, 0.331], [0.052, 2.148, 15.142], [7.914, 9.547, 2.758], [9.479, 8.18, 7.338], [13.793, 4.399, 2.83], [4.986, 0.88, 11.387], [6.011, 10.695, 8.327], [10.461, 2.103, 11.124], [1.437, 1.071, 11.424]]}}, "structure_as_vasp_had_left_it": {"cubic_cell_side_angstrom": 15.305, "positions_angstrom": {"Sb": [[6.882, 9.298, 15.193], [9.723, 1.53, 8.498], [7.824, 7.798, 11.311], [2.787, 3.289, 0.835], [5.928, 7.954, 6.974], [15.238, 10.35, 9.513], [6.194, 1.089, 0.107], [10.599, 4.616, 11.895], [13.796, 11.28, 2.369], [1.706, 4.098, 12.189], [9.874, 0.992, 1.813], [11.77, 0.66, 13.569], [10.534, 8.958, 1.732], [11.965, 7.655, 8.303], [8.539, 13.883, 3.0], [6.016, 2.863, 6.301], [4.723, 14.049, 9.475], [3.363, 0.619, 13.465], [2.1, 13.254, 10.549], [4.434, 14.999, 4.604], [10.321, 10.743, 13.161], [14.22, 7.698, 12.197], [7.213, 13.317, 6.84], [2.735, 7.089, 9.961], [0.787, 5.74, 3.656], [14.546, 11.943, 6.656], [6.521, 11.646, 11.734], [11.037, 13.833, 6.655], [3.572, 11.322, 7.012], [8.629, 5.315, 8.416], [12.099, 4.881, 5.417], [14.161, 4.674, 14.784], [5.21, 6.02, 3.15], [2.555, 12.411, 2.325], [0.38, 2.102, 5.811], [13.508, 14.09, 10.209], [1.507, 10.673, 14.236], [7.79, 7.02, 4.164], [7.995, 4.666, 0.357], [14.002, 1.727, 3.458]], "Te": [[15.015, 8.811, 1.394], [9.642, 5.77, 2.403], [3.898, 9.996, 0.811], [4.985, 12.178, 4.49], [8.9, 0.469, 14.492], [8.939, 10.708, 10.536], [11.223, 13.673, 11.945], [6.88, 2.705, 8.949], [5.922, 14.108, 1.702], [7.965, 12.043, 14.215], [8.044, 0.277, 5.177], [11.353, 3.856, 14.606], [5.963, 6.48, 9.368], [2.366, 6.9, 12.739], [0.836, 13.959, 7.821], [0.356, 12.869, 0.359], [13.487, 7.772, 5.369], [14.789, 4.718, 6.491], [11.54, 8.034, 11.217], [11.123, 11.615, 0.923], [11.903, 9.778, 4.329], [6.79, 2.803, 2.236], [14.483, 10.968, 12.173], [8.447, 4.401, 5.725], [11.64, 4.748, 8.385], [2.704, 10.509, 9.88], [3.824, 0.606, 7.452], [8.91, 14.117, 9.077], [2.221, 3.276, 3.985], [15.242, 7.526, 9.257], [9.328, 8.146, 14.16], [1.042, 10.638, 3.925], [5.475, 9.044, 12.372], [1.782, 14.893, 3.759], [14.077, 4.792, 11.833], [12.188, 11.833, 8.332], [4.492, 5.341, 6.17], [12.652, 0.706, 8.286], [3.846, 8.586, 3.373], [13.303, 13.651, 4.715], [4.278, 3.399, 13.587], [3.522, 12.503, 13.242], [14.318, 1.057, 12.002], [9.168, 11.706, 5.651], [12.361, 15.158, 0.967], [3.168, 8.519, 6.507], [1.822, 5.931, 0.867], [13.08, 7.604, 15.005], [2.553, 4.327, 9.495], [11.566, 2.024, 4.843], [7.774, 5.012, 12.187], [5.827, 6.46, 0.252], [0.509, 2.023, 15.076], [7.903, 9.635, 2.659], [9.383, 8.067, 7.371], [13.704, 4.509, 2.704], [5.574, 0.3, 11.661], [6.056, 10.693, 8.316], [9.747, 1.924, 11.288], [1.726, 1.09, 11.176]]}}, "electronic_dielectric_constant": null, "notes_on_the_results": {"why_null": "Values of refractive_index that aren't known to be sound are left out. Values of youngs_modulus_gpa, bulk_modulus_gpa and shear_modulus_gpa that aren't known to be sound are left out."}, "run_times": ["melt and quench on a learned NEP in LAMMPS, and an anneal on PET-MAD-S 1.6, 6 runs (100 atoms): 768 to 848 s each on 4 vCPUs (Intel Xeon).", "r²SCAN+rVV10 relaxation in our DFT code, 5 runs (100 atoms): 87 to 525 s each on 8 vCPUs (AMD EPYC, Intel Xeon).", "r²SCAN optical spectrum and HSE06 levels in our DFT code, 5 runs (100 atoms): 216 to 451 s each on 16 vCPUs (Intel Xeon)."]}